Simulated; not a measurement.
{"material": "V₃Sb on Si(110)", "family": "metallic compounds on silicon and germanium", "design": {"semiconductor": "Si", "face": "(110)", "contact": "V3Sb"}, "name": "V₃Sb on Si(110)", "semiconductor": "Si", "semiconductor_face": "(110)", "contact": "V3Sb", "contact_structure": "relaxed from COD 1538993", "contact_space_group": "Pm-3n", "spin": "none, so any magnetic order is left out", "terminating_element": null, "segregated_element": null, "method": "Periodic cells of alternating semiconductor and contact, each with two interfaces and its own orientation of the contact, which takes the strain. The learned potential PET-MAD chose each cell's endings and arrangement. Our DFT code then relaxed all but the semiconductor's middle in r²SCAN (PAW, 480 eV). A barrier joins r²SCAN's Fermi level to the bulk's HSE06 band edges through the electrostatic potential in that middle, with spin–orbit coupling in the valence edge. It and the interface energy are means of the cell's two interfaces. The interface energy is against the bulk semiconductor and the strained contact, whose strain energy is the learned potential's, at the chemical potentials given, which are in the middle of any range that is left free, and against the pure element for any added atoms. That with no reservoir has each cell at the potentials that favour it least, of those that the two crystals allow. A relaxation has settled once its forces are under 0.12 eV/Å and the next step promises under 0.03 eV, or once they are under 0.35 eV/Å and two steps have gained under 0.03 eV.", "check_against_measurements": {"summary": "This method failed its comparison with measurements on such contacts. Against published barriers of 12 compound contacts on Si and Ge, half of them sputtered nitrides and most with one reading, it was 0.30 eV off (root mean square). The difference between two contacts was 0.36 eV off, which is worse than the 0.26 eV of predicting none, and had the right sign in only 7 of 18 pairs that differ by 0.2 eV or more. Three of the nitrides, including the worst miss, had an amorphous layer at the interface, which the calculation lacks, but it fails without them too. SiGe and interface energies are unchecked. So these values are this method's, and aren't known to be a real contact's.", "properties": {}}, "notes": ["with one cell, the barrier is that of the arrangement found, and another search could give a different one", "every interface is clean and at 0 K; the search lets the outer 3 to 4 Å of each crystal mix, which for a reactive metal can take up most or all of the contact, as that may be only 11 Å thick", "the search is short and can miss the lowest arrangement, and the barriers have no image lowering or band bending", "the k-mesh is shifted to leave out the zone's centre, so states at a band's very edge aren't sampled; a negative barrier means that the Fermi level lies in the band, and its size is rough", "VASP supplied the band edges' small steps from the k-mesh to the true extrema, and the spin–orbit shift"], "electron_barrier_eV": 0.51, "hole_barrier_eV": 0.6, "hse06_band_gap_eV": 1.12, "interface_energy_J_per_m2": 0.43, "interface_energy_with_no_reservoir_J_per_m2": 0.73, "values_are": "means over the cells", "cells_without_a_result": 0, "barrier_standard_error_eV": 0.14, "barrier_standard_error_is": "from the 0.14 eV by which such a contact's cells usually scatter", "chemical_potentials_against_the_elements_eV": {"Si": 0.0, "V": -0.19, "Sb": -0.56}, "cells": [{"contact_face": "(110)", "contact_strains_percent": [-4.0, -4.0], "area_angstrom2": 62.8, "formula": "Sb12Si77V49", "electron_barrier_eV": 0.51, "hole_barrier_eV": 0.6, "interface_energy_J_per_m2": 0.43, "rough_electron_barriers_at_the_semiconductors_upper_and_lower_faces_from_the_field_in_its_middle_eV": [0.38, 0.65], "k_mesh": [4, 4, 1], "largest_force_eV_per_angstrom": 0.087, "relaxation_settled": true, "thickest_mixed_layer_angstrom": 1.1, "contact_atoms": 61, "contact_atoms_over_3.6_angstrom_from_the_semiconductors": 36, "structure_from_the_learned_potential": {"lattice_angstrom": [[3.846, 5.44, 0.0], [-7.693, 5.44, 0.0], [-3.055, -1.77, 36.774]], "species": ["Sb", "Sb", "Sb", "Sb", "V", "V", "V", "V", "V", "V", "V", "V", "V", "V", "V", "V", "Si", "Si", "Si", "Si", "Si", "Si", "Si", "Si", "Si", "Si", "Si", "Si", "Si", "Si", "Si", "Si", "Si", "Si", "Si", "Si", "Si", "Si", "Si", "Si", "Si", "Si", "Si", "Si", "Si", "Si", "Si", "Si", "Si", "Si", "Si", "Si", "Si", "Si", "Si", "Si", "Si", "Si", "Si", "Si", "Si", "Si", "Si", "Si", "Si", "Si", "Si", "Si", "Si", "Si", "Si", "Si", "Si", "Si", "Si", "Si", "Si", "Si", "Si", "Si", "Si", "Si", "Si", "Si", "Si", "Si", "Si", "Si", "V", "Si", "Si", "Si", "Si", "Si", "V", "V", "V", "V", "V", "V", "V", "V", "V", "V", "V", "V", "Sb", "Sb", "Sb", "Sb", "V", "V", "V", "V", "V", "V", "V", "V", "V", "V", "V", "V", "Sb", "Sb", "Sb", "Sb", "V", "V", "V", "V", "V", "V", "V", "V", "V", "V", "V", "V"], "cartesian_positions_angstrom": [[-4.794, 5.433, -14.975], [-0.94, 6.8, -14.975], [-0.948, 2.731, -14.95], [-4.789, 9.503, -14.946], [-7.198, 6.113, -14.079], [1.462, 6.121, -14.077], [-2.358, 8.85, -14.01], [-3.378, 3.383, -14.013], [-2.868, 6.117, -13.243], [-4.772, 7.449, -13.201], [-0.965, 4.784, -13.201], [0.975, 3.395, -13.158], [-1.48, 2.082, -12.246], [-5.228, 4.816, -12.242], [-4.254, 10.151, -12.242], [-0.507, 7.419, -12.238], [0.898, 1.315, -11.8], [1.064, 5.477, -11.797], [-2.822, 8.165, -11.705], [-2.915, 4.07, -11.707], [-5.37, 8.536, -10.952], [-0.376, 3.705, -10.948], [-3.784, 5.361, -9.753], [-1.965, 6.882, -9.751], [-1.856, 1.457, -9.756], [-3.904, 10.815, -9.756], [-0.019, 5.531, -9.484], [-5.728, 6.719, -9.48], [-1.919, 8.161, -7.749], [-3.841, 4.085, -7.748], [-1.925, 2.739, -7.733], [-3.832, 9.514, -7.74], [1.933, 2.722, -7.614], [0.005, 4.089, -7.616], [-1.923, 6.812, -5.794], [-5.769, 6.777, -5.732], [-1.913, 1.374, -5.795], [-3.838, 5.431, -5.793], [-0.004, -0.011, -5.795], [0.006, 5.466, -5.731], [-3.846, 4.08, -3.846], [-3.846, 9.519, -3.846], [0.0, 4.08, -3.846], [-1.923, 8.159, -3.846], [1.923, 2.72, -3.846], [-1.923, 2.72, -3.846], [-1.923, 6.8, -1.923], [-5.77, 6.8, -1.923], [-1.923, 1.36, -1.923], [-3.846, 5.44, -1.923], [0.0, 0.0, -1.923], [0.0, 5.44, -1.923], [-3.846, 4.08, 0.0], [-3.846, 9.519, 0.0], [0.0, 4.08, 0.0], [-1.923, 8.159, 0.0], [1.923, 2.72, 0.0], [-1.923, 2.72, 0.0], [-1.923, 6.8, 1.923], [-5.77, 6.8, 1.923], [-1.923, 1.36, 1.923], [-3.846, 5.44, 1.923], [0.0, 0.0, 1.923], [0.0, 5.44, 1.923], [-3.846, 4.08, 3.846], [-3.846, 9.519, 3.846], [0.0, 4.08, 3.846], [-1.923, 8.159, 3.846], [1.923, 2.72, 3.846], [-1.923, 2.72, 3.846], [-1.933, 6.782, 5.733], [-5.766, 6.787, 5.74], [-1.921, 1.346, 5.778], [-3.845, 5.424, 5.776], [-0.006, -0.006, 5.798], [-0.01, 5.438, 5.806], [-1.906, 8.139, 7.629], [-3.829, 4.033, 7.678], [-1.91, 2.698, 7.699], [-3.844, 9.489, 7.742], [-0.04, 4.134, 7.803], [1.883, 2.807, 7.582], [-5.753, 6.506, 9.096], [-2.044, 6.731, 9.476], [-3.84, 5.212, 9.706], [-1.974, 1.508, 9.736], [-7.752, 5.384, 9.76], [-0.341, 5.157, 10.004], [-4.524, 8.288, 10.387], [0.713, 2.967, 10.607], [-2.169, 3.608, 11.236], [-2.116, 7.942, 11.431], [-5.849, 6.353, 11.518], [1.881, 4.928, 11.414], [0.264, 6.931, 11.717], [-0.648, 1.602, 11.968], [-4.382, 4.415, 12.015], [-3.517, 9.804, 12.044], [-0.21, 4.341, 12.664], [-2.108, 5.709, 12.868], [-5.913, 8.413, 12.914], [-3.963, 7.091, 12.922], [-2.586, 2.972, 13.608], [-1.579, 8.43, 13.746], [2.247, 5.692, 13.708], [-6.391, 5.733, 13.798], [-0.148, 6.365, 14.574], [-0.181, 2.331, 14.617], [-3.992, 5.026, 14.669], [-3.991, 9.116, 14.683], [-2.525, 7.074, 15.592], [1.289, 4.362, 15.599], [-1.61, 4.331, 15.57], [-5.465, 7.069, 15.611], [-2.091, 1.619, 16.42], [-5.915, 4.351, 16.453], [-4.002, 2.964, 16.424], [-7.85, 5.727, 16.439], [-3.529, 5.693, 17.287], [0.314, 2.969, 17.272], [-0.624, 5.723, 17.253], [-4.471, 8.445, 17.298], [-2.077, 3.665, 18.215], [-5.925, 6.389, 18.233], [-2.075, 7.744, 18.227], [1.765, 5.028, 18.227], [-4.469, 4.359, 19.17], [-0.625, 1.648, 19.177], [0.314, 7.048, 19.175], [-3.529, 9.775, 19.175], [-0.158, 4.344, 20.027], [-4.0, 7.067, 20.014], [-2.072, 5.702, 20.017], [-5.928, 8.428, 20.023], [-1.609, 8.415, 20.861], [2.237, 5.696, 20.858], [-2.544, 2.998, 20.854], [-6.39, 5.719, 20.866]]}, "structure_relaxed_in_r2scan": {"lattice_angstrom": [[3.846, 5.44, 0.0], [-7.693, 5.44, 0.0], [-3.054, -1.769, 36.825]], "species": ["Sb", "Sb", "Sb", "Sb", "V", "V", "V", "V", "V", "V", "V", "V", "V", "V", "V", "V", "Si", "Si", "Si", "Si", "Si", "Si", "Si", "Si", "Si", "Si", "Si", "Si", "Si", "Si", "Si", "Si", "Si", "Si", "Si", "Si", "Si", "Si", "Si", "Si", "Si", "Si", "Si", "Si", "Si", "Si", "Si", "Si", "Si", "Si", "Si", "Si", "Si", "Si", "Si", "Si", "Si", "Si", "Si", "Si", "Si", "Si", "Si", "Si", "Si", "Si", "Si", "Si", "Si", "Si", "Si", "Si", "Si", "Si", "Si", "Si", "Si", "Si", "Si", "Si", "Si", "Si", "Si", "Si", "Si", "Si", "Si", "Si", "V", "Si", "Si", "Si", "Si", "Si", "V", "V", "V", "V", "V", "V", "V", "V", "V", "V", "V", "V", "Sb", "Sb", "Sb", "Sb", "V", "V", "V", "V", "V", "V", "V", "V", "V", "V", "V", "V", "Sb", "Sb", "Sb", "Sb", "V", "V", "V", "V", "V", "V", "V", "V", "V", "V", "V", "V"], "cartesian_positions_angstrom": [[-4.792, 5.455, -15.014], [-0.953, 6.781, -15.02], [-0.956, 2.741, -14.963], [-4.788, 9.499, -14.96], [-7.205, 6.104, -14.097], [1.46, 6.138, -14.098], [-2.335, 8.848, -14.019], [-3.409, 3.385, -14.022], [-2.871, 6.12, -13.257], [-4.796, 7.449, -13.197], [-0.949, 4.789, -13.196], [0.974, 3.398, -13.186], [-1.497, 2.066, -12.216], [-5.285, 4.818, -12.308], [-4.246, 10.173, -12.211], [-0.463, 7.416, -12.31], [0.884, 1.316, -11.819], [1.067, 5.482, -11.823], [-2.818, 8.129, -11.711], [-2.929, 4.11, -11.716], [-5.452, 8.583, -10.968], [-0.293, 3.656, -10.968], [-3.803, 5.369, -9.768], [-1.957, 6.868, -9.765], [-1.864, 1.417, -9.747], [-3.894, 10.827, -9.746], [-0.014, 5.476, -9.461], [-5.742, 6.766, -9.459], [-1.908, 8.141, -7.746], [-3.854, 4.098, -7.749], [-1.963, 2.72, -7.734], [-3.8, 9.52, -7.734], [1.951, 2.745, -7.588], [-0.023, 4.059, -7.588], [-1.924, 6.807, -5.792], [-5.762, 6.787, -5.723], [-1.922, 1.364, -5.795], [-3.844, 5.432, -5.793], [0.004, -0.004, -5.795], [-0.004, 5.454, -5.722], [-3.846, 4.08, -3.846], [-3.846, 9.519, -3.846], [0.0, 4.08, -3.846], [-1.923, 8.159, -3.846], [1.923, 2.72, -3.846], [-1.923, 2.72, -3.846], [-1.923, 6.8, -1.923], [-5.77, 6.8, -1.923], [-1.923, 1.36, -1.923], [-3.846, 5.44, -1.923], [0.0, 0.0, -1.923], [0.0, 5.44, -1.923], [-3.846, 4.08, 0.0], [-3.846, 9.519, 0.0], [0.0, 4.08, 0.0], [-1.923, 8.159, 0.0], [1.923, 2.72, 0.0], [-1.923, 2.72, 0.0], [-1.923, 6.8, 1.923], [-5.77, 6.8, 1.923], [-1.923, 1.36, 1.923], [-3.846, 5.44, 1.923], [0.0, 0.0, 1.923], [0.0, 5.44, 1.923], [-3.846, 4.08, 3.846], [-3.846, 9.519, 3.846], [0.0, 4.08, 3.846], [-1.923, 8.159, 3.846], [1.923, 2.72, 3.846], [-1.923, 2.72, 3.846], [-1.93, 6.797, 5.733], [-5.759, 6.802, 5.756], [-1.922, 1.321, 5.754], [-3.839, 5.43, 5.78], [0.004, -0.007, 5.801], [-0.022, 5.43, 5.808], [-1.888, 8.174, 7.619], [-3.785, 4.035, 7.672], [-1.908, 2.655, 7.665], [-3.838, 9.524, 7.765], [-0.07, 4.124, 7.817], [1.881, 2.831, 7.614], [-5.675, 6.454, 9.034], [-2.012, 6.777, 9.472], [-3.792, 5.214, 9.699], [-1.977, 1.531, 9.744], [-7.706, 5.432, 9.792], [-0.502, 5.057, 10.061], [-4.534, 8.376, 10.32], [0.753, 2.992, 10.568], [-2.218, 3.561, 11.197], [-2.141, 7.963, 11.42], [-5.789, 6.352, 11.447], [1.881, 4.964, 11.348], [0.211, 6.905, 11.647], [-0.599, 1.609, 11.922], [-4.367, 4.426, 12.014], [-3.529, 9.818, 12.054], [-0.207, 4.337, 12.584], [-2.117, 5.696, 12.795], [-5.891, 8.425, 12.838], [-3.955, 7.088, 12.906], [-2.584, 2.948, 13.558], [-1.583, 8.439, 13.724], [2.252, 5.71, 13.65], [-6.389, 5.741, 13.744], [-0.16, 6.352, 14.54], [-0.168, 2.343, 14.583], [-3.978, 5.025, 14.656], [-3.993, 9.127, 14.672], [-2.525, 7.08, 15.581], [1.285, 4.366, 15.587], [-1.602, 4.332, 15.579], [-5.456, 7.064, 15.602], [-2.088, 1.626, 16.389], [-5.911, 4.357, 16.439], [-4.001, 2.968, 16.403], [-7.847, 5.736, 16.416], [-3.526, 5.692, 17.272], [0.317, 2.975, 17.24], [-0.632, 5.721, 17.224], [-4.481, 8.445, 17.271], [-2.074, 3.666, 18.218], [-5.922, 6.399, 18.235], [-2.079, 7.742, 18.223], [1.76, 5.034, 18.225], [-4.479, 4.355, 19.178], [-0.629, 1.643, 19.201], [0.315, 7.06, 19.199], [-3.522, 9.782, 19.183], [-0.158, 4.349, 20.056], [-3.999, 7.07, 20.036], [-2.074, 5.708, 20.042], [-5.931, 8.432, 20.044], [-1.61, 8.408, 20.852], [2.234, 5.715, 20.853], [-2.547, 2.984, 20.85], [-6.401, 5.729, 20.856]]}}], "notes_on_the_results": {"notes": ["the search could add or remove atoms at the chemical potentials given, as if from a reservoir, and the interface energy includes what that gained; had the two crystals been their only source, with pure elements left over, the same cells would give 0.73 J/m², or less if those elements reacted in turn"]}, "run_times": ["structure search with the learned potential PET-MAD (138 atoms): 783 s on 16 vCPUs (AMD EPYC).", "r²SCAN relaxation in our DFT code (138 atoms): 139 s on 16 vCPUs (Intel Xeon).", "r²SCAN single point in our DFT code (138 atoms): 607 s on 16 vCPUs (AMD EPYC)."]}